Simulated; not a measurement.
{"formula": "Ti4Fe2In5", "space_group": "P2/m", "property": "Bader charges", "method": {"name": "r²SCAN, with Bader's analysis of the density", "program": "our DFT code", "known_error": "In our tests on over 100 crystals, our DFT code's and VASP's mean charges of an element differed by 0.01 e in the median, and by about 0.3 e at most, in perchlorates, where our DFT code's match a calculation with all the electrons."}, "notes": ["Sites are numbered by element in the order of the structure's list, and are given only where an element's atoms differ by 0.05 e or more.", "A Bader charge is not an oxidation state: in a salt it's usually smaller, and in an alloy it also counts how the atoms share the space.", "Our own script averages the atoms' charges, and gives any maximum of the density on a bond between two like atoms of a non-metal or metalloid to those atoms.", "Electrons between the atoms, as in an electride, count as an atom's unless the density has a maximum there.", "The remaining notes are on the crystal's structure and ground state.", "r²SCAN puts the magnetic metals Cr, Fe and Co too low in energy beside many of their compounds, so one that has been made can seem unstable, most of all where that element is among its competing phases.", "r²SCAN can give a metal moments that are too large, or that the real one lacks, and can choose the wrong order."], "caution": "The crystal's structure or ground state is in some doubt; see the notes after the results.", "structure": {"cell": {"a": 7.327, "b": 3.111, "c": 8.862, "beta": 95.62}, "sites": [["Ti", "2m", 0.3101, 0, 0.1636], ["Ti", "2m", 0.307, 0, 0.5639], ["Fe", "2n", 0.4225, 0.5, 0.3686], ["In", "1b", 0, 0.5, 0], ["In", "2n", 0.0388, 0.5, 0.3376], ["In", "2n", 0.3508, 0.5, 0.8617]], "relaxed_in": "r²SCAN", "starting_structure": "a calculated one from the Open Quantum Materials Database"}, "values": {"mean_charges_e": {"Ti": 1.17, "Fe": -1.18, "In": -0.46}, "charges_of_unlike_sites_e": {"Ti1": 1.13, "Ti2": 1.2}, "mean_basin_volumes_Å3": {"Ti": 11.9, "Fe": 16.7, "In": 24.0}}, "ground_state": {"method": "r²SCAN", "program": "our DFT code", "energy_above_hull_meV_per_atom": 26, "magnetic_order": "antiferromagnetic", "kind_of_order_is_decided_in_this_method": false}, "notes_on_the_results": {"notes": ["The remaining notes are on the crystal's structure and ground state.", "The magnetic order is undecided, since the lowest states are too close to rank with confidence."]}, "run_times": {"this_property": ["Our DFT code, r²SCAN single point with Bader charges (22 atoms, 220 k-points, spin-polarised): 2.3 min on 16 vCPUs (AMD EPYC)."]}}